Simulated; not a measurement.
{"material": "amorphous SiO₂/largely crystalline HfO₂ with an oxide layer of 75% Pr and 25% Zr", "family": "dipole layers between amorphous silica and largely crystalline hafnia", "design": {"dopant": "Zr", "codopant": "Pr", "share": 75}, "added_cations_1e14_per_cm2": {"Pr": 5.44, "Zr": 1.81}, "method": "Learned potentials made this structure. NEP89 quenched the two films, and PET-MAD relaxed them, and then, with every mass set to 25 u, melted the middle of the stack at 5000 K, held it at 3200 K for 4.5 ps, cooled it to 1400 K in 9 ps and then to 100 K, and relaxed it. r²SCAN in our DFT code at 500 eV (PAW, Γ point, dipole correction) then relaxed it for up to 12 steps, towards 0.12 eV/Å. Atoms tagged 0 stayed where the potentials put them, and those tagged 2 moved as one body. The undoped stacks' and crystalline oxides' values were calculated beforehand in our DFT code, with the same PAW files. A threshold shift is the vacuum step of a blank, which is the same stack with a layer of HfO₂, less this stack's. The learned potential is poor for open 4f shells, so it melted La in place of Pr, and only the DFT relaxation tells the two apart. There Pr is trivalent, with its 4f electrons held in the core, so their levels are left out of the gap.", "check_against_measurements": "This method missed its check: for six elements, differences between mean shifts were 0.32 V off, where 0.25 was allowed and predicting no change gives 0.44. That supports a large change's direction, and not its size. The other quantities are unchecked. No measured shift was compared for Pr. No measured shift was compared for Zr.", "limits": "There is no silicon channel, gate metal or fixed charge, and the layer was put at the interface by hand. The potentials have no explicit long-range electrostatics. PET-MAD's energies favour large dipoles more than r²SCAN's do, so it probably exaggerates differences between layers. The slab's free faces can set its gap. The melt's height is fixed by an assumed volume for each oxide, which the added thickness mostly repeats.", "note": "This is one small glass. Its step scatters from glass to glass by 0.6 to 1.2 V, depending on the layer, so only the mean of many is a prediction. A state's shares are as our DFT code divides it among the atoms, and another division would give other shares.", "caution": "Some of these results are doubtful; see the notes after them.", "zero_of_the_shifts": "The blank only adds HfO₂ to HfO₂, which should shift nothing, yet its vacuum step lies 0.26 ± 0.05 V from that of the stack with no layer, for an unknown cause. So the zero of these shifts is unsure by about that much, and those from the blank were mostly more negative than the measured ones.", "threshold_shift_of_all_cells_V": {"mean": -0.411, "standard_error": 0.062, "cells": 128, "mean_from_the_stack_with_no_layer": -0.146}, "r2SCAN": {"vacuum_step_hafnia_less_silica_eV": -1.817, "slab_gap_eV": 4.166, "highest_filled_state_shares": {"Si": 0.03, "O": 0.95, "Hf": 0.0, "Pr": 0.01, "Zr": 0.0}, "lowest_empty_state_shares": {"Si": 0.0, "O": 0.39, "Hf": 0.61, "Pr": 0.0, "Zr": 0.0}, "threshold_shift_V": 0.212, "largest_force_left_eV_per_angstrom": 0.084, "dopants": {"Pr": {"effective_coordination_number": 5.64, "oxygen_bond_angstrom": 2.437, "share_of_its_oxygens_on_Si": 0.57, "share_of_its_oxygens_on_Hf": 0.46}, "Zr": {"effective_coordination_number": 4.01, "oxygen_bond_angstrom": 2.012, "share_of_its_oxygens_on_Si": 0.44, "share_of_its_oxygens_on_Hf": 0.33}}, "Si_O_Si_bridges": 39, "oxygens_on_one_Si": 18, "O_O_bonds": 0}, "structure_from_the_learned_potentials": {"cell_angstrom": [10.5, 10.5, 29.0], "elements": "Si Si O O Si O O Si O Si Si Si O O O O Si Si O O O O Si O O O O O Si O Si O O O O O Si O Si O Si O O O O O O O O O Si O Si Si Si Si O Si O O O O O Si Si O O O O O O Si O Hf O Hf O O O O O O O O O Hf O Hf Hf O O O O O O Hf Hf O Hf Hf O O O O O O Hf Hf O Hf Hf Hf O O Hf O Hf O O Hf O Hf O O Hf Hf O Hf O O O O O O Hf O O O O Hf O Hf O O Pr O O O Zr Pr Pr O O O O O Zr O Pr O O Pr O O Pr", "tags": "011000010001101000101101010110100101011010111000000101110001111011010101222121111121211212211212111121122221112122212222222212112221112211221111111111111111111111111", "positions_angstrom": [[4.136, 7.156, 6.256], [9.443, 8.711, 12.931], [7.718, 3.03, 11.241], [8.192, 3.64, 8.574], [0.783, 10.255, 5.908], [3.46, 0.611, 8.94], [5.888, 6.121, 8.475], [3.544, 5.317, 12.409], [10.328, 5.417, 7.853], [1.398, 2.364, 6.402], [1.23, 7.497, 5.827], [8.111, 3.354, 15.626], [4.183, 4.688, 11.035], [1.045, 3.868, 5.978], [2.644, 2.854, 9.967], [9.166, 0.664, 8.773], [3.33, 0.616, 7.333], [4.938, 7.411, 8.871], [6.773, 4.285, 15.505], [4.761, 0.127, 6.793], [5.422, 2.035, 13.095], [8.306, 2.728, 14.169], [5.347, 4.935, 7.453], [3.509, 0.856, 11.503], [4.253, 4.158, 8.362], [9.556, 7.444, 11.927], [7.31, 9.97, 7.009], [4.837, 5.87, 13.187], [8.667, 6.846, 10.696], [4.71, 5.647, 6.137], [8.672, 3.699, 10.124], [0.608, 2.029, 7.783], [0.932, 1.259, 5.273], [1.09, 0.747, 10.039], [3.703, 7.352, 7.815], [2.514, 6.506, 12.095], [5.804, 9.42, 7.077], [5.183, 2.434, 10.376], [1.895, 2.872, 13.7], [8.168, 1.87, 6.628], [10.469, 1.556, 9.19], [9.794, 10.191, 6.504], [0.922, 3.256, 14.96], [6.179, 0.126, 11.549], [2.132, 8.909, 11.24], [0.265, 6.257, 5.384], [1.03, 7.616, 7.457], [5.348, 8.243, 6.009], [2.071, 10.156, 6.926], [5.714, 8.797, 8.581], [7.937, 3.423, 7.001], [10.024, 2.785, 10.136], [8.584, 0.428, 7.251], [2.625, 1.237, 10.162], [4.099, 3.562, 9.878], [2.491, 7.451, 10.758], [6.418, 3.913, 6.824], [10.377, 4.962, 6.291], [2.784, 7.264, 5.399], [4.127, 7.427, 10.293], [1.442, 6.698, 9.75], [8.898, 5.21, 10.673], [1.206, 1.916, 12.652], [0.256, 6.779, 8.622], [5.124, 1.33, 11.624], [7.126, 7.171, 10.986], [2.973, 2.084, 6.703], [9.402, 7.364, 9.307], [0.846, 8.879, 5.057], [2.666, 4.226, 13.232], [8.918, 4.305, 6.046], [7.705, 0.693, 17.05], [3.458, 0.323, 23.879], [10.078, 7.32, 22.416], [5.944, 2.071, 22.115], [6.401, 5.437, 19.679], [5.941, 5.57, 22.123], [5.249, 5.266, 18.132], [5.014, 2.194, 18.409], [2.545, 1.941, 18.313], [2.744, 9.018, 18.663], [0.127, 8.926, 18.233], [0.692, 9.069, 22.123], [1.678, 7.616, 16.212], [0.69, 5.571, 22.129], [9.446, 7.272, 18.535], [8.867, 10.222, 16.553], [2.165, 2.071, 23.507], [3.817, 0.278, 18.629], [8.706, 3.819, 23.884], [8.667, 2.076, 21.92], [6.472, 0.662, 15.976], [8.13, 2.349, 16.942], [3.42, 2.078, 21.923], [7.324, 0.625, 18.67], [10.077, 3.821, 22.412], [1.1, 2.026, 19.81], [8.028, 8.304, 19.299], [9.251, 3.852, 18.362], [6.331, 2.078, 19.834], [5.942, 9.07, 22.12], [5.234, 0.32, 20.322], [5.188, 3.859, 20.322], [3.418, 9.069, 21.927], [3.456, 3.82, 23.882], [8.664, 5.57, 21.927], [2.164, 5.569, 23.512], [1.187, 9.288, 19.911], [1.026, 0.254, 15.679], [6.356, 9.085, 19.79], [2.163, 9.069, 23.511], [0.062, 9.078, 16.162], [8.706, 0.323, 23.874], [8.705, 7.32, 23.886], [7.413, 9.069, 23.508], [5.558, 7.264, 20.228], [10.081, 0.321, 22.407], [6.265, 3.819, 23.933], [3.415, 5.57, 21.926], [7.414, 2.071, 23.504], [3.455, 7.32, 23.88], [4.83, 0.321, 22.409], [6.267, 0.322, 23.933], [1.015, 3.819, 23.939], [1.332, 5.428, 20.002], [7.412, 5.569, 23.51], [7.997, 5.744, 18.397], [1.862, 1.947, 16.396], [1.018, 0.322, 23.934], [1.015, 7.322, 23.943], [6.264, 7.321, 23.936], [4.349, 9.762, 13.933], [5.259, 9.277, 18.205], [10.4, 0.356, 20.286], [4.827, 3.82, 22.408], [8.667, 9.067, 21.925], [0.173, 2.444, 17.981], [0.278, 7.302, 20.275], [0.693, 2.072, 22.12], [4.827, 7.318, 22.41], [3.591, 0.576, 16.576], [3.71, 3.896, 18.51], [7.637, 3.557, 19.542], [10.313, 3.813, 20.246], [5.93, 8.18, 12.755], [3.0, 1.956, 14.551], [2.819, 5.907, 18.855], [2.682, 4.013, 16.792], [4.774, 0.836, 14.93], [0.933, 5.497, 15.946], [8.26, 1.031, 12.483], [9.268, 7.303, 16.509], [2.381, 0.432, 20.163], [7.928, 9.172, 13.319], [0.142, 5.462, 18.304], [10.454, 8.497, 14.186], [7.43, 6.299, 15.879], [10.023, 10.086, 12.25], [1.797, 10.171, 13.096], [5.872, 7.344, 16.035], [9.189, 4.443, 16.252], [3.925, 7.449, 17.337], [2.346, 3.693, 20.056], [7.566, 6.357, 13.933], [6.728, 4.448, 12.964]]}, "structure_after_r2SCAN": {"cell_angstrom": [10.5, 10.5, 29.0], "elements": "Si Si O O Si O O Si O Si Si Si O O O O Si Si O O O O Si O O O O O Si O Si O O O O O Si O Si O Si O O O O O O O O O Si O Si Si Si Si O Si O O O O O Si Si O O O O O O Si O Hf O Hf O O O O O O O O O Hf O Hf Hf O O O O O O Hf Hf O Hf Hf O O O O O O Hf Hf O Hf Hf Hf O O Hf O Hf O O Hf O Hf O O Hf Hf O Hf O O O O O O Hf O O O O Hf O Hf O O Pr O O O Zr Pr Pr O O O O O Zr O Pr O O Pr O O Pr", "tags": "011000010001101000101101010110100101011010111000000101110001111011010101222121111121211212211212111121122221112122212222222212112221112211221111111111111111111111111", "positions_angstrom": [[4.136, 7.156, 6.256], [9.458, 8.7, 12.792], [7.677, 2.972, 11.154], [8.192, 3.64, 8.574], [0.783, 10.255, 5.908], [3.46, 0.611, 8.94], [5.888, 6.121, 8.475], [3.511, 5.312, 12.373], [10.328, 5.417, 7.853], [1.398, 2.364, 6.402], [1.23, 7.497, 5.827], [8.099, 3.285, 15.42], [4.183, 4.654, 11.028], [1.045, 3.868, 5.978], [2.612, 2.851, 9.945], [9.166, 0.664, 8.773], [3.33, 0.616, 7.333], [4.938, 7.411, 8.871], [6.744, 4.194, 15.321], [4.761, 0.127, 6.793], [5.413, 2.022, 12.996], [8.292, 2.66, 13.971], [5.347, 4.935, 7.453], [3.494, 0.847, 11.47], [4.253, 4.158, 8.362], [9.543, 7.403, 11.846], [7.31, 9.97, 7.009], [4.802, 5.803, 13.187], [8.622, 6.816, 10.639], [4.71, 5.647, 6.137], [8.672, 3.677, 10.107], [0.608, 2.029, 7.783], [0.932, 1.259, 5.273], [1.081, 0.71, 9.994], [3.703, 7.352, 7.815], [2.514, 6.528, 12.076], [5.804, 9.42, 7.077], [5.163, 2.414, 10.31], [1.852, 2.836, 13.534], [8.168, 1.87, 6.628], [10.469, 1.552, 9.18], [9.794, 10.191, 6.504], [0.864, 3.165, 14.796], [6.166, 0.104, 11.451], [2.125, 8.917, 11.138], [0.265, 6.257, 5.384], [1.03, 7.616, 7.457], [5.348, 8.243, 6.009], [2.071, 10.156, 6.926], [5.714, 8.797, 8.581], [7.937, 3.423, 7.001], [10.03, 2.777, 10.134], [8.584, 0.428, 7.251], [2.596, 1.233, 10.14], [4.072, 3.544, 9.852], [2.489, 7.45, 10.721], [6.418, 3.913, 6.824], [10.377, 4.962, 6.291], [2.784, 7.264, 5.399], [4.127, 7.4, 10.289], [1.437, 6.662, 9.743], [8.854, 5.181, 10.673], [1.174, 1.908, 12.461], [0.256, 6.779, 8.622], [5.106, 1.296, 11.534], [7.086, 7.158, 10.916], [2.973, 2.084, 6.703], [9.373, 7.343, 9.265], [0.846, 8.879, 5.057], [2.577, 4.243, 13.162], [8.918, 4.305, 6.046], [7.716, 0.619, 16.824], [3.448, 0.272, 23.62], [10.068, 7.269, 22.156], [5.934, 2.02, 21.856], [6.381, 5.386, 19.412], [5.932, 5.519, 21.863], [5.244, 5.239, 17.863], [5.029, 2.162, 18.132], [2.563, 1.911, 18.113], [2.731, 8.96, 18.442], [0.116, 8.85, 18.012], [0.683, 9.018, 21.864], [1.722, 7.549, 16.009], [0.681, 5.52, 21.869], [9.44, 7.201, 18.287], [8.885, 10.152, 16.343], [2.155, 2.021, 23.248], [3.799, 0.211, 18.395], [8.697, 3.768, 23.624], [8.658, 2.025, 21.66], [6.48, 0.589, 15.762], [8.146, 2.274, 16.731], [3.41, 2.027, 21.664], [7.314, 0.549, 18.438], [10.068, 3.77, 22.153], [1.101, 1.975, 19.576], [7.977, 8.196, 19.018], [9.241, 3.785, 18.128], [6.317, 2.024, 19.564], [5.933, 9.019, 21.861], [5.216, 0.273, 20.064], [5.169, 3.818, 20.06], [3.409, 9.018, 21.667], [3.446, 3.769, 23.622], [8.655, 5.519, 21.668], [2.154, 5.518, 23.253], [1.172, 9.231, 19.67], [1.031, 0.19, 15.488], [6.337, 9.024, 19.536], [2.154, 9.018, 23.251], [0.086, 9.007, 15.952], [8.697, 0.272, 23.614], [8.695, 7.27, 23.626], [7.403, 9.018, 23.249], [5.53, 7.206, 19.98], [10.071, 0.27, 22.147], [6.256, 3.768, 23.674], [3.406, 5.519, 21.666], [7.405, 2.021, 23.244], [3.445, 7.269, 23.621], [4.821, 0.27, 22.15], [6.258, 0.272, 23.674], [1.006, 3.768, 23.68], [1.332, 5.38, 19.745], [7.403, 5.518, 23.251], [7.994, 5.667, 18.142], [1.827, 1.897, 16.206], [1.008, 0.271, 23.674], [1.005, 7.272, 23.684], [6.255, 7.27, 23.676], [4.34, 9.705, 13.786], [5.235, 9.204, 17.964], [10.387, 0.306, 20.032], [4.817, 3.769, 22.149], [8.657, 9.016, 21.666], [0.184, 2.388, 17.746], [0.249, 7.239, 20.034], [0.683, 2.021, 21.861], [4.818, 7.267, 22.15], [3.564, 0.528, 16.376], [3.7, 3.851, 18.267], [7.616, 3.505, 19.297], [10.294, 3.765, 19.997], [5.967, 8.038, 12.81], [2.961, 1.898, 14.352], [2.824, 5.862, 18.618], [2.661, 3.977, 16.567], [4.763, 0.788, 14.751], [0.899, 5.413, 15.723], [8.204, 0.955, 12.337], [9.282, 7.224, 16.27], [2.364, 0.377, 19.927], [7.957, 9.134, 13.246], [0.144, 5.395, 18.049], [10.532, 8.476, 13.993], [7.404, 6.22, 15.693], [10.009, 10.073, 12.102], [1.772, 10.182, 12.983], [5.87, 7.323, 15.738], [9.17, 4.389, 16.022], [3.895, 7.39, 17.101], [2.33, 3.655, 19.818], [7.558, 6.271, 13.758], [6.657, 4.334, 12.829]]}, "notes_on_the_results": {"known_limit": "Where our DFT code holds a lanthanide's 4f shell in the core, it uses pslibrary's PAW files with an added f projector. That projector was set by agreement with VASP, so a repeat in VASP isn't wholly independent. "}, "run_times": ["melt and quench of 2 cells with the learned potential PET-MAD, 64 runs (165 atoms): 2,134 to 5,197 s each on 4 vCPUs (AMD EPYC, Intel Xeon).", "r²SCAN relaxation in our DFT code, 128 runs (165 atoms): 143 to 984 s each on 16 vCPUs (AMD EPYC, Intel Xeon).", "HSE06 single point in our DFT code, 4 runs (165 atoms): 661 to 1,002 s each on 16 vCPUs (AMD EPYC, Intel Xeon)."]}